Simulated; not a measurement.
{"formula": "Zr3SiO8", "space_group": "I-42m", "property": "point defect", "of": {"defect": "Nb on Zr's site", "site": ["Zr", "4d", 0, 0.5, 0.25]}, "method": {"name": "DD-RSH-CAM supercell at one k-point, with the atoms held where r²SCAN left them after a search in PBEsol, and corrected for its size", "program": "VASP 6.6.1, with our DFT code for the band gap and the permittivities, and pydefect 0.10.1 for the correction", "known_error": "Seventeen donors' levels were 0.19 eV from measured ones on average, but the six deeper than 0.1 eV were 0.4 off and the worst 1.7."}, "notes": ["Charges from +1 to −1 were calculated, in a supercell of 96 atoms whose images lie 9.9 Å apart. There, at one mean-value k-point, away from Γ, VASP relaxed nine defect structures with PBEsol, and then, with r²SCAN, the best at each charge that the defect held. A relaxation stops, often at its first step in the second functional, once it is predicted to gain under 4 meV more in the first or 8 meV in the second, and that gain is counted. One that runs out of steps may have up to 50 meV left. The size correction (after Kumagai and Oba) uses a static permittivity of 16 to 24 by axis. Of two sites it is on the one that is lowest at a charge of +1, by 0.55 eV in PBEsol. Its other charges were started only there, and on another site its levels may differ.", "VASP then ran DD-RSH-CAM on three of the defect's structures and on the perfect cell, with the atoms held. Those are the states that were stable in r²SCAN or might become so, and the hybrid hasn't tested any other charge. The valence-band top is the perfect cell's highest level, moved by r²SCAN's step from its k-point to the true top, and the gap of 6.7 eV is DD-RSH-CAM's by our DFT code. DD-RSH-CAM's share of exact exchange falls from 100% at short range to 22% at long range, which is the inverse of the crystal's electronic permittivity, and is half way between at 0.3 Å. Where a band edge is made of d levels whose shell isn't full, DD-RSH-CAM's gap can be far too wide: by 1 to 3 eV in the monoxides from MnO to NiO (Liu et al., 2020, J. Phys.: Condens. Matter 32, 015502). In our tests it is 0.7 eV too wide in TiO₂, whose shell is empty, and in LiCoO₂, whose cobalt has no moment, it is 6.5 eV where HSE06 gives 4.2.", "Where Nb has a partly filled d or f shell, its levels are less sure, since its structures and spins are r²SCAN's, and a hybrid too can misplace such a shell.", "Each charge's spin was chosen in PBEsol, at a k-point that splits degenerate levels, so a higher one may be the true one. Only the nearest neighbours are listed, so longer bonds may be left out.", "The remaining notes are on the crystal's structure and ground state.", "The gap in r²SCAN is typically 20 to 30% too narrow, by our tests."], "values": {"host_band_gap_eV": 6.75, "stable_charges": [1, 0, -1], "transition_levels": [{"charges": "+1/0", "above_valence_band_eV": 4.23, "below_conduction_band_eV": 2.52}, {"charges": "0/-1", "above_valence_band_eV": 4.91, "below_conduction_band_eV": 1.84}]}, "structure": {"cell": {"a": 4.966, "c": 10.455}, "sites": [["Zr", "2a", 0, 0, 0], ["Zr", "4d", 0, 0.5, 0.25], ["Si", "2b", 0, 0, 0.5], ["O", "8i", 0.1893, 0.1893, 0.1613], ["O", "8i", 0.201, 0.201, 0.4161]], "relaxed_in": "r²SCAN", "starting_structure": "a calculated one from the Open Quantum Materials Database"}, "ground_state": {"method": "r²SCAN", "program": "our DFT code", "energy_above_hull_meV_per_atom": 47, "magnetic_order": "none"}, "notes_on_the_results": {"notes": ["As the Fermi level rises through the gap, the defect's charge goes from +1 to 0, then −1. (+1/0) lies 4.23 eV above the valence-band top and 2.52 eV below the conduction-band bottom. (0/−1) lies 4.91 eV above the valence-band top and 1.84 eV below the conduction-band bottom.", "Counting from the valence-band top, the study from r²SCAN's energies, in HSE06's gap of 5.7 eV, has (+1/0) at 3.89 eV; (0/−1) at 4.44 eV. That puts (+1/0) 1.77 eV and (0/−1) 1.22 eV below HSE06's conduction-band bottom.", "At a charge of +1, it has 4 O at 1.93 Å, where Zr had 4 O at 2.03 Å. At a charge of 0, with one unpaired electron and 93% of the atoms' spin on one Nb, it has 4 O at 2.00 Å, where Zr had 4 O at 2.03 Å. At a charge of −1, with two unpaired electrons and 92% of the atoms' spin on one Nb, it has 8 O at 2.09 to 2.54 Å, where Zr had 8 O at 2.03 to 2.49 Å."]}, "run_times": {"this_property": ["Our DFT code, r²SCAN DFPT permittivity and Born charges with their ground state (12 atoms, 75 k-points, further k-points of its own for the field's response): 15 s on 4 vCPUs (AMD EPYC 9R45).", "Our DFT code, RPA@r²SCAN dielectric matrix at one q-point with its ground state (12 atoms, 9 k-points, 1,157 empty bands, 150 eV screening cutoff): 31 s on 16 vCPUs (AMD EPYC).", "Our DFT code, DD-RSH-CAM single point (12 atoms, 75 k-points): 21 s on 16 vCPUs (AMD EPYC).", "Our DFT code, DD-RSH-CAM's screened stand-in single point with band energies (12 atoms, 75 k-points, bands at 4 k-points): 60 s on 16 vCPUs (AMD EPYC).", "Our DFT code, r²SCAN single point (12 atoms, 75 k-points): 5 s on 4 vCPUs (Intel Xeon 6975P-C).", "Our DFT code, HSE06 single point with band energies (12 atoms, 75 k-points, bands at 4 k-points): 84 s on 16 vCPUs (AMD EPYC).", "Our DFT code, r²SCAN single point with band energies (12 atoms, 147 k-points, bands at 4 k-points): 6 s on 4 vCPUs (Intel Xeon 6975P-C).", "Our DFT code, r²SCAN DFPT Γ-point phonons, permittivity and Born charges with their ground state (12 atoms, 75 k-points, further k-points of its own for the field's response): 13 s on 16 vCPUs (AMD EPYC).", "pydefect, finite-size charge corrections, 11 runs: 2 to 3 s each on 4 vCPUs, summing to 24 s.", "Its runs, timed or not, include those on the perfect crystal, and the semilocal search for the defect's structures."]}}